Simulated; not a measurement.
{"series": "A free film of a compound in the phase antipolar orthorhombic (Pbca) with (010) faces, 5 layers of cations thick, at its crystal's own lattice, bare", "what_changes": "the compound", "about": "These values are gathered from the members' own records, and the series may have further members that aren't given here. A pair of members is compared in the methods that have both. The methods disagree on it if two put it in opposite orders, each by more than any stated margin, and it's otherwise too close to tell if one is within that margin. Signs are counted likewise. A percentage is null where the mean size is within the margin. Agreement between methods doesn't show that they're right.", "quantities": [{"quantity": "the mean surface energy of its two faces, in J/m²", "methods_and_checks": ["Single points, in VASP unless another code is named, on r²SCAN+rVV10 structures that the learned potential PET-MAD searched, at 0 K with static nuclei. One-shot HSE06 is HSE06's energy and levels on r²SCAN+rVV10's orbitals, without self-consistency. r²SCAN+rVV10's bare surface energies, as means over Wulff shapes, against 17 measured on oxides, nearly all by calorimetry on powders: 28% off on average (our mark is 25%), and 7 are too large in size; the changes between them are 79% off (mark 50%), and 37 of 49 go the right way. This missed our marks. The measurements disagree too: monoclinic ZrO2 has 3.45 J/m² by its heat of solution (Radha et al., 2009), and 1.93 by that of adsorbing water (Drazin and Castro, 2015). r²SCAN+rVV10's shifts of the outer atoms, against 18 from diffraction on TiO2, Al2O3, MgO and ZnO: 64% off on average (our mark is 40%), and 12 are too large in size; 16 of 18 have the right sign. This missed our marks. A search with twice the effort, from another seed, found a lower form, by over 0.02 J/m², in 0 of 40 bare films that keep their phase. The largest gain was 0.00 J/m², or 0% of their mean surface energy. The records give the forms so found, but a film with no such start may have missed as much."], "members": [{"member": "HfO2", "note": "A film that we count as having left this phase is 0.19 J/m² lower in r²SCAN+rVV10. Any faces with which it leaves its phase are passed over, so its faces needn't be those that it has at other thicknesses.", "r²SCAN+rVV10": 2.232, "r²SCAN": 1.956, "PBEsol": 1.816, "LDA": 2.039, "one-shot HSE06": 1.766}, {"member": "ZrO2", "note": "A film that we count as having left this phase is 0.18 J/m² lower in r²SCAN+rVV10. Any faces with which it leaves its phase are passed over, so its faces needn't be those that it has at other thicknesses.", "r²SCAN+rVV10": 1.977, "r²SCAN": 1.723, "PBEsol": 1.578, "LDA": 1.803, "one-shot HSE06": 1.55}, {"member": "Hf0.5Zr0.5O2", "note": "A film that we count as having left this phase is 0.17 J/m² lower in r²SCAN+rVV10. Any faces with which it leaves its phase are passed over, so its faces needn't be those that it has at other thicknesses.", "r²SCAN+rVV10": 2.084, "r²SCAN": 1.82, "PBEsol": 1.694, "LDA": 1.929, "one-shot HSE06": 1.655}], "agreement": {"margin": 0.02, "all methods": {"on_each_member's_sign": {"agree": 3, "disagree": 0}, "on_each_pair's_order": {"agree": 3, "disagree": 0}}, "r²SCAN against r²SCAN+rVV10": {"on_each_member's_sign": {"agree": 3, "disagree": 0}, "on_each_pair's_order": {"agree": 3, "disagree": 0}, "mean_difference": -0.265, "mean_absolute_difference_as_percent_of_the_mean_size": 12.6, "mean_absolute_difference_in_changes_between_members_as_percent_of_their_mean_size": 8.6}, "PBEsol against r²SCAN+rVV10": {"on_each_member's_sign": {"agree": 3, "disagree": 0}, "on_each_pair's_order": {"agree": 3, "disagree": 0}, "mean_difference": -0.402, "mean_absolute_difference_as_percent_of_the_mean_size": 19.1, "mean_absolute_difference_in_changes_between_members_as_percent_of_their_mean_size": 10.2}, "LDA against r²SCAN+rVV10": {"on_each_member's_sign": {"agree": 3, "disagree": 0}, "on_each_pair's_order": {"agree": 3, "disagree": 0}, "mean_difference": -0.174, "mean_absolute_difference_as_percent_of_the_mean_size": 8.3, "mean_absolute_difference_in_changes_between_members_as_percent_of_their_mean_size": 14.9}, "one-shot HSE06 against r²SCAN+rVV10": {"on_each_member's_sign": {"agree": 3, "disagree": 0}, "on_each_pair's_order": {"agree": 3, "disagree": 0}, "mean_difference": -0.441, "mean_absolute_difference_as_percent_of_the_mean_size": 21.0, "mean_absolute_difference_in_changes_between_members_as_percent_of_their_mean_size": 15.3}}}, {"quantity": "the film's energy over the compound's usual crystal, in meV per cation", "methods_and_checks": ["Single points, in VASP unless another code is named, on r²SCAN+rVV10 structures that the learned potential PET-MAD searched, at 0 K with static nuclei. One-shot HSE06 is HSE06's energy and levels on r²SCAN+rVV10's orbitals, without self-consistency. r²SCAN+rVV10's bare surface energies, as means over Wulff shapes, against 17 measured on oxides, nearly all by calorimetry on powders: 28% off on average (our mark is 25%), and 7 are too large in size; the changes between them are 79% off (mark 50%), and 37 of 49 go the right way. This missed our marks. The measurements disagree too: monoclinic ZrO2 has 3.45 J/m² by its heat of solution (Radha et al., 2009), and 1.93 by that of adsorbing water (Drazin and Castro, 2015). r²SCAN+rVV10's shifts of the outer atoms, against 18 from diffraction on TiO2, Al2O3, MgO and ZnO: 64% off on average (our mark is 40%), and 12 are too large in size; 16 of 18 have the right sign. This missed our marks. A search with twice the effort, from another seed, found a lower form, by over 0.02 J/m², in 0 of 40 bare films that keep their phase. The largest gain was 0.00 J/m², or 0% of their mean surface energy. The records give the forms so found, but a film with no such start may have missed as much."], "members": [{"member": "HfO2", "note": "A film that we count as having left this phase is 0.19 J/m² lower in r²SCAN+rVV10. Any faces with which it leaves its phase are passed over, so its faces needn't be those that it has at other thicknesses.", "r²SCAN+rVV10": 724.6, "r²SCAN": 658.2, "PBEsol": 612.4, "LDA": 668.9, "one-shot HSE06": 611.2}, {"member": "ZrO2", "note": "A film that we count as having left this phase is 0.18 J/m² lower in r²SCAN+rVV10. Any faces with which it leaves its phase are passed over, so its faces needn't be those that it has at other thicknesses.", "r²SCAN+rVV10": 652.9, "r²SCAN": 590.4, "PBEsol": 545.2, "LDA": 602.7, "one-shot HSE06": 549.8}, {"member": "Hf0.5Zr0.5O2", "note": "A film that we count as having left this phase is 0.17 J/m² lower in r²SCAN+rVV10. Any faces with which it leaves its phase are passed over, so its faces needn't be those that it has at other thicknesses.", "r²SCAN+rVV10": 681.8, "r²SCAN": 617.4, "PBEsol": 577.4, "LDA": 637.9, "one-shot HSE06": 579.0}], "agreement": {"margin": 3.0, "all methods": {"on_each_member's_sign": {"agree": 3, "disagree": 0}, "on_each_pair's_order": {"agree": 3, "disagree": 0}}, "r²SCAN against r²SCAN+rVV10": {"on_each_member's_sign": {"agree": 3, "disagree": 0}, "on_each_pair's_order": {"agree": 3, "disagree": 0}, "mean_difference": -64.4, "mean_absolute_difference_as_percent_of_the_mean_size": 9.4, "mean_absolute_difference_in_changes_between_members_as_percent_of_their_mean_size": 5.4}, "PBEsol against r²SCAN+rVV10": {"on_each_member's_sign": {"agree": 3, "disagree": 0}, "on_each_pair's_order": {"agree": 3, "disagree": 0}, "mean_difference": -108.0, "mean_absolute_difference_as_percent_of_the_mean_size": 15.7, "mean_absolute_difference_in_changes_between_members_as_percent_of_their_mean_size": 10.9}, "LDA against r²SCAN+rVV10": {"on_each_member's_sign": {"agree": 3, "disagree": 0}, "on_each_pair's_order": {"agree": 3, "disagree": 0}, "mean_difference": -49.9, "mean_absolute_difference_as_percent_of_the_mean_size": 7.3, "mean_absolute_difference_in_changes_between_members_as_percent_of_their_mean_size": 16.5}, "one-shot HSE06 against r²SCAN+rVV10": {"on_each_member's_sign": {"agree": 3, "disagree": 0}, "on_each_pair's_order": {"agree": 3, "disagree": 0}, "mean_difference": -106.0, "mean_absolute_difference_as_percent_of_the_mean_size": 15.5, "mean_absolute_difference_in_changes_between_members_as_percent_of_their_mean_size": 14.8}}}, {"quantity": "the film's gap, in eV", "methods_and_checks": ["Single points, in VASP unless another code is named, on r²SCAN+rVV10 structures that the learned potential PET-MAD searched, at 0 K with static nuclei. One-shot HSE06 is HSE06's energy and levels on r²SCAN+rVV10's orbitals, without self-consistency. The crystals' ionisation energies in HSE06, one-shot or self-consistent, against 9 from photoemission on oxides and GaN: 7% off on average (our mark is 10%), and 3 are too large in size; the changes between them are 71% off (mark 50%), and 24 of 27 go the right way. This missed our marks. A search with twice the effort, from another seed, found a lower form, by over 0.02 J/m², in 0 of 40 bare films that keep their phase. The largest gain was 0.00 J/m², or 0% of their mean surface energy. The records give the forms so found, but a film with no such start may have missed as much. One-shot gaps are wider than self-consistent ones by 10% in TiO2, 32% in CeO2, and within 5% of them in our other compounds that had both."], "members": [{"member": "HfO2", "note": "A film that we count as having left this phase is 0.19 J/m² lower in r²SCAN+rVV10. Any faces with which it leaves its phase are passed over, so its faces needn't be those that it has at other thicknesses.", "r²SCAN+rVV10": 4.02, "one-shot HSE06": 5.29}, {"member": "ZrO2", "note": "A film that we count as having left this phase is 0.18 J/m² lower in r²SCAN+rVV10. Any faces with which it leaves its phase are passed over, so its faces needn't be those that it has at other thicknesses.", "r²SCAN+rVV10": 3.65, "one-shot HSE06": 4.89}, {"member": "Hf0.5Zr0.5O2", "note": "A film that we count as having left this phase is 0.17 J/m² lower in r²SCAN+rVV10. Any faces with which it leaves its phase are passed over, so its faces needn't be those that it has at other thicknesses.", "r²SCAN+rVV10": 3.53, "one-shot HSE06": 4.75}], "agreement": {"margin": 0.05, "one-shot HSE06 against r²SCAN+rVV10": {"on_each_member's_sign": {"agree": 3, "disagree": 0}, "on_each_pair's_order": {"agree": 3, "disagree": 0}, "mean_difference": 1.24, "mean_absolute_difference_as_percent_of_the_mean_size": 33.3, "mean_absolute_difference_in_changes_between_members_as_percent_of_their_mean_size": 10.2}}}, {"quantity": "the crystal's ionisation energy through the film's faces, as their mean, in eV", "methods_and_checks": ["Single points, in VASP unless another code is named, on r²SCAN+rVV10 structures that the learned potential PET-MAD searched, at 0 K with static nuclei. One-shot HSE06 is HSE06's energy and levels on r²SCAN+rVV10's orbitals, without self-consistency. The crystals' ionisation energies in HSE06, one-shot or self-consistent, against 9 from photoemission on oxides and GaN: 7% off on average (our mark is 10%), and 3 are too large in size; the changes between them are 71% off (mark 50%), and 24 of 27 go the right way. This missed our marks. A search with twice the effort, from another seed, found a lower form, by over 0.02 J/m², in 0 of 40 bare films that keep their phase. The largest gain was 0.00 J/m², or 0% of their mean surface energy. The records give the forms so found, but a film with no such start may have missed as much. One-shot gaps are wider than self-consistent ones by 10% in TiO2, 32% in CeO2, and within 5% of them in our other compounds that had both."], "members": [{"member": "HfO2", "note": "A film that we count as having left this phase is 0.19 J/m² lower in r²SCAN+rVV10. Any faces with which it leaves its phase are passed over, so its faces needn't be those that it has at other thicknesses.", "r²SCAN+rVV10": 9.29, "one-shot HSE06": 10.05}, {"member": "ZrO2", "note": "A film that we count as having left this phase is 0.18 J/m² lower in r²SCAN+rVV10. Any faces with which it leaves its phase are passed over, so its faces needn't be those that it has at other thicknesses.", "r²SCAN+rVV10": 8.93, "one-shot HSE06": 9.68}, {"member": "Hf0.5Zr0.5O2", "note": "A film that we count as having left this phase is 0.17 J/m² lower in r²SCAN+rVV10. Any faces with which it leaves its phase are passed over, so its faces needn't be those that it has at other thicknesses.", "r²SCAN+rVV10": 8.65, "one-shot HSE06": 9.41}], "agreement": {"margin": 0.05, "one-shot HSE06 against r²SCAN+rVV10": {"on_each_member's_sign": {"agree": 3, "disagree": 0}, "on_each_pair's_order": {"agree": 3, "disagree": 0}, "mean_difference": 0.757, "mean_absolute_difference_as_percent_of_the_mean_size": 8.4, "mean_absolute_difference_in_changes_between_members_as_percent_of_their_mean_size": 1.6}}}, {"quantity": "the mean surface stress, in N/m", "methods_and_checks": ["Single points, in VASP unless another code is named, on r²SCAN+rVV10 structures that the learned potential PET-MAD searched, at 0 K with static nuclei. One-shot HSE06 is HSE06's energy and levels on r²SCAN+rVV10's orbitals, without self-consistency. It hasn't been checked against measurements. A search with twice the effort, from another seed, found a lower form, by over 0.02 J/m², in 0 of 40 bare films that keep their phase. The largest gain was 0.00 J/m², or 0% of their mean surface energy. The records give the forms so found, but a film with no such start may have missed as much."], "members": [{"member": "HfO2", "note": "A film that we count as having left this phase is 0.19 J/m² lower in r²SCAN+rVV10. Any faces with which it leaves its phase are passed over, so its faces needn't be those that it has at other thicknesses.", "r²SCAN+rVV10": -3.37}, {"member": "ZrO2", "note": "A film that we count as having left this phase is 0.18 J/m² lower in r²SCAN+rVV10. Any faces with which it leaves its phase are passed over, so its faces needn't be those that it has at other thicknesses.", "r²SCAN+rVV10": -3.21}, {"member": "Hf0.5Zr0.5O2", "note": "A film that we count as having left this phase is 0.17 J/m² lower in r²SCAN+rVV10. Any faces with which it leaves its phase are passed over, so its faces needn't be those that it has at other thicknesses.", "r²SCAN+rVV10": -2.03}]}]}